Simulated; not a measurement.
{"formula": "Rb2GaPuBr6", "space_group": "P2_1/c", "property": "magnetic ground state among collinear orders", "method": {"name": "r²SCAN+U (U = 1 eV on Pu)", "program": "dft", "known_error": "Our tests don't give its error for the magnetic order of a compound of Np or Pu, and it can choose the wrong order, or give one to a crystal that really has none."}, "notes": ["The moments are spins alone, and a site's is that within a sphere whose radius is about 0.4 of its atom's shortest bond.", "The values with spin–orbit coupling rest on a further run, with no atom moved and the spins started along c. All the others leave it out. A small change in an actinide's spin doesn't show that the coupling matters little.", "The moments on plutonium are the spins alone, without the orbital moment, which opposes the spin and is usually as large or larger. The real moments on plutonium, and their order, may be quite different, or they may vanish. With five 5f electrons plutonium's real moment is about 1 μB at most, and with six it is zero, so a larger spin here doesn't mean a larger real moment.", "With spin–orbit coupling a gap in r²SCAN+U is usually too narrow, so it needn't be nearer the real one than the gap without."], "caution": "Some of these results are doubtful; see the notes after them.", "structure": {"cell": {"a": 7.816, "b": 8.421, "c": 13.647, "beta": 123.59}, "sites": [["Rb", "4e", 0.2181, 0.0813, 0.7489], ["Ga", "2a", 0, 0, 0], ["Pu", "2d", 0.5, 0, 0.5], ["Br", "4e", 0.1473, 0.1854, 0.4502], ["Br", "4e", 0.2706, 0.7086, 0.4485], ["Br", "4e", 0.3613, 0.0276, 0.2571]], "relaxed_in": "r²SCAN+U (U = 1 eV on Pu)", "starting_structure": "a calculated one from the Alexandria database"}, "values": {"magnetic_order": "antiferromagnetic", "kind_of_order_is_decided_in_this_method": false, "net_moment_μB_per_formula_unit": 0.0, "site_moments_μB": {"Pu": [4.81, -4.81]}, "with_spin_orbit": {"sizes_of_spin_moments_μB": {"Pu": 4.64}}, "without_it_on_the_same_k_points": {"sizes_of_spin_moments_μB": {"Pu": 4.81}}, "list_of_orders": [{"order": "the ground state's order (spins opposed in all of the Pu–Pu pairs at 7.82 Å and none at 8.02 Å)", "energy_meV_per_magnetic_atom": -0.3}, {"order": "spins opposed in all of the Pu–Pu pairs at 7.82 Å and all at 8.02 Å", "energy_meV_per_magnetic_atom": -0.2}, {"order": "spins opposed in none of the Pu–Pu pairs at 7.82 Å and half at 8.02 Å", "energy_meV_per_magnetic_atom": -0.1}, {"order": "spins opposed in all of the Pu–Pu pairs at 7.82 Å and half at 8.02 Å", "energy_meV_per_magnetic_atom": -0.1}, {"order": "parallel spins", "energy_meV_per_magnetic_atom": 0}]}, "ground_state": {"method": "r²SCAN+U", "program": "dft", "energy_above_hull_meV_per_atom": 55}, "notes_on_the_results": {"notes": ["By their coarse meshes of k-points, the list's energies can be several meV off.", "The magnetic order is undecided, since the lowest states are too close to rank with confidence. One of them has a net moment of 5.0 μB per formula unit, and the values are for another. Spins are opposed in all of the Pu–Pu pairs at 7.82 Å and in none at 8.02 Å. The spins form alternating (100) layers, 6.5 Å apart. With its spins parallel, the net moment is 5.00 μB per formula unit, which counts the spin outside the spheres too. The spins lie 7.8 Å or more apart and hardly couple, so they would be paramagnetic at all but the lowest temperatures.", "This is the lowest state found from six collinear starts. The list's distances and energies, per Pu, are from rougher runs with fewer k-points, on the structure relaxed from parallel spins. With the full k-points, and relaxed only where that promised a gain, this state lies 0.3 meV per Pu below parallel spins. Relaxing this order promised next to no gain, so its structure is the one to which the parallel start relaxed. The gap depends on the order: in r²SCAN+U and on the same k-points, another state, with a net moment of 5.0 μB per formula unit, has a gap that is 0.16 eV narrower. The list leaves out further states, from 0.0 up.", "The electrons with a U may settle in several states, and this is the lowest that a search found in this cell.", "The ground state's band edges weren't searched for again with spin–orbit coupling, so its gap with that may be too wide."]}}